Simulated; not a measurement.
{"formula": "Li4SnSb2", "space_group": "R-3m", "property": "spin–orbit splittings at the band edges", "method": {"name": "r²SCAN with spin–orbit coupling", "program": "dft", "known_error": "In our tests on 11 semiconductors with no atom heavier than tellurium, r²SCAN's split-off energies were typically 5% under the measured ones (in Carrier and Wei, arXiv:cond-mat/0403409), while its gaps are usually too narrow, and its spin splittings have had only one test against measurement (Sakano et al., arXiv:1205.3005)."}, "notes": ["The bands, and so the gap, were made self-consistent with spin–orbit coupling, with no atom moved.", "The crystal has an inversion, which with time reversal keeps every level twofold, so no band's spins are split.", "Coordinates of k are in the reciprocal axes of the conventional cell.", "The remaining notes are on the crystal's structure and ground state.", "With spin–orbit coupling a gap in r²SCAN is usually too narrow, so it needn't be nearer the real one than the gap without."], "caution": "The crystal's structure or ground state is in some doubt; see the notes after the results.", "values": {"r²SCAN_gap_without_the_coupling_eV": 0.68, "r²SCAN_gap_with_the_coupling_eV": 0.57, "valence_top_at": "near k = (0.13, 0.01, 0.53)", "conduction_bottom_at": "zone-boundary point k = (0, 0, 1.5)", "valence_spin_splitting_meV": 0, "valence_spin_splitting_coefficient_α_eV_Å": 0, "conduction_spin_splitting_meV": 0, "conduction_spin_splitting_coefficient_α_eV_Å": 0}, "structure": {"cell": {"a": 4.776, "c": 23.496}, "sites": [["Li", "6c", 0, 0, 0.1305], ["Li", "6c", 0, 0, 0.3867], ["Sn", "3a", 0, 0, 0], ["Sb", "6c", 0, 0, 0.2513]], "relaxed_in": "r²SCAN", "starting_structure": "a calculated one from the Alexandria database"}, "ground_state": {"method": "r²SCAN", "program": "dft", "energy_above_hull_meV_per_atom": 63, "magnetic_order": "none"}, "notes_on_the_results": {"notes": ["Without the coupling, neither edge is a threefold level that lies clear of the other bands, so no split-off energy is given.", "The remaining notes are on the crystal's structure and ground state.", "Without spin–orbit coupling, a narrow gap in r²SCAN of a compound of Sb, Te, Hg or Tl can be too wide as well as too narrow."]}, "run_times": {"this_property": ["r²SCAN+SOC single point with band energies (7 atoms, 108 k-points, with a search for the band edges over many further k-points): 10 s on 16 vCPUs (Intel Xeon)."]}}